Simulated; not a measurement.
{"step": "CH3N(C)CH3* → CH3N(C)CH2* + H*", "face": "W(110)", "about": "Part of a network of reactions for the thermal atomic layer deposition of W on itself. The slab was cut from the crystal at rev-vdW-DF2's lattice (a = 3.172 Å), and is 6.7 Å thick, with its lowest 50% of atoms held. In rev-vdW-DF2's tests of this slab with Cl, CO and an adatom, a finer k-mesh than the energies' moved an energy of adsorption by up to 0.04 eV (2.1%), a wider cell (where the site was the same) by 0.010 eV (0.5%), and more held layers by 0.02 eV (0.8%), where the percentages are of those energies' mean size.", "method": "Plane-wave PAW DFT in our DFT code. rev-vdW-DF2 made the structures and vibrations, from starts that learned potentials proposed, and r²SCAN+rVV10, optB88-vdW and RPBE are single points on those structures. optB88-vdW is close kin to rev-vdW-DF2, so their agreement shows little, and RPBE has no dispersion, so it binds large fragments too weakly. A star marks what is adsorbed. Each fragment is alone in its cell on a clean face, where a film that grows is crowded and rough. Energies are electronic, with no zero-point energy unless they say so. The slab is W64, with its lowest 32 atoms held, in a cell of 1.14 nm² by 25 Å, with a dipole correction. Its k-mesh is 3×3 for structures and 3×3 for energies, which are extrapolated from a Gaussian smearing of 0.2 eV. Each energy had a search for lower electronic states. rev-vdW-DF2's also tested for a magnet, and the other methods have spin only where it found one. Wavenumbers are with the slab held still, so by the reduced mass the stretch of a bond to one of its atoms is too low, by up to about half where that atom is much the lighter. Reactants and products are each at their lowest found, and apart, from runs that aren't among those timed here. Atoms count as bonded within 1.22 times the sum of their covalent radii plus 0.1 Å, and hollows of different stacking aren't told apart.", "search": "The learned potential PET-MAD began 18 scans and 40 guesses with the bonds half made, and refined the lowest, which it also tried at 24 other places. Another learned potential climbed from 32 copies of the lowest tops. DFT tried 2 of the lowest paths, and a lower one may exist. Moves between sites and conformers are taken to be faster than the step. One calculator jumped between all these structures, which is the likely cause of any warning on its trajectory's energy.", "known_errors": ["Against 15 barriers of small molecules on Ru, Rh, Ir and NiAl, derived from measurements (three are those of functionals that match molecular beams, one of them RPBE), the mean absolute error was 0.41 eV (46% of the mean size) in rev-vdW-DF2, 0.50 (55%) in r²SCAN+rVV10, 0.35 (39%) in optB88-vdW and 0.16 (18%) in RPBE. On average rev-vdW-DF2 put the 7 from the gas 0.56 eV (77%) too low, the 5 splittings on the surface 0.29 eV (31%) too low and the 3 recombinations 0.28 eV (22%) too high. In rev-vdW-DF2, 29 differences between them of over 0.2 eV (0.87 on average) were 58% off, and 86% had the right sign. So rev-vdW-DF2 missed our pass mark (0.2 eV and 25%, with differences under 50% off and 85% right in sign). RPBE met it. Trends between faces are barely tested. No measured case had a halogen, a precursor or a large ligand, or was on Mo or a silicide.", "A random 162 steps were searched again on PET-MAD alone, about three times as hard and from another seed. In rev-vdW-DF2 its top was over 0.1 eV lower (about 14% of a typical barrier) in 24, and that much higher in 11. Only 10 of the lower ones were converged saddles that lead to the products, and those were at most 0.5 eV lower.", "As a test of the program alone, VASP made r²SCAN+rVV10 single points on the same structures for 1099 steps of smaller fragments without spin. Its barriers differed from our DFT code's by a mean 0.004 eV (0.6% of their mean size), and by at most 0.03."], "outcome": "The top is a saddle that was converged on DFT's forces, with a negative curvature along its mode. DFT relaxations from its two sides gave the structures before and after it. Those could stop at 0.05 eV/Å, so either may be a shelf and no true minimum.", "top_above_the_reactants_eV": {"rev-vdW-DF2": 0.69, "r²SCAN+rVV10": 0.69, "optB88-vdW": 0.77, "RPBE": 0.79, "range": "0.10 eV, 14% of their mean size (0.08 eV without RPBE)"}, "reaction_energy_eV": {"rev-vdW-DF2": -0.36, "r²SCAN+rVV10": -0.45, "optB88-vdW": -0.32, "RPBE": -0.26, "range": "0.19 eV, 55% of their mean size (0.13 eV without RPBE)", "signs": "agree"}, "rates": {"about": "By transition-state theory, at kT/h over the highest in free energy of the top and the two sides, with no tunnelling, diffusion or count of equivalent paths. Where two fragments meet, a constant is per site, and is to be multiplied by both coverages. The adsorbate's atoms vibrate harmonically on a rigid slab, with imaginary modes and those under 50 cm⁻¹ raised to that, which understates the entropy of what is loosely bound.", "°C": [200, 300, 400], "forward": {"rev-vdW-DF2_zero_point_change_to_the_top_eV": -0.16, "rev-vdW-DF2_prefactor_over_the_top_at_300_°C_per_s": "2.7e+12", "log10_rate_constant_per_s": {"rev-vdW-DF2": [6.8, 7.8, 8.5], "r²SCAN+rVV10": [6.7, 7.7, 8.5], "optB88-vdW": [5.8, 7.0, 7.9], "RPBE": [5.6, 6.9, 7.7], "range": [1.2, 0.9, 0.8], "range_without_RPBE": [1.0, 0.8, 0.6]}}, "backward": {"rev-vdW-DF2_zero_point_change_to_the_top_eV": -0.02, "rev-vdW-DF2_prefactor_over_the_top_at_300_°C_per_s": "1.1e+13", "log10_rate_constant_per_s": {"rev-vdW-DF2": [2.1, 4.1, 5.4], "r²SCAN+rVV10": [1.1, 3.3, 4.8], "optB88-vdW": [1.7, 3.7, 5.1], "RPBE": [2.0, 4.0, 5.4], "range": [1.0, 0.8, 0.6], "range_without_RPBE": [1.0, 0.8, 0.6]}}}, "in_rev-vdW-DF2": {"apart": {"CH3N(C)CH3*": "C to 3 W; N to 1 W", "CH3N(C)CH2*": "C to 3 W; N to 1 W; C to 1 W", "H*": "H to 3 W"}, "along_the_path": {"before": {"eV_against_the_top_on_the_structures_mesh": -0.69, "parting_C3–H6_Å": 1.11, "bonded": "C to 3 W; N to 1 W"}, "top": {"eV_against_the_top_on_the_structures_mesh": 0.0, "parting_C3–H6_Å": 1.47, "bonded": "C to 3 W; N to 1 W; C to 1 W; H to 1 W"}, "after": {"eV_against_the_top_on_the_structures_mesh": -0.97, "parting_C3–H6_Å": 2.48, "bonded": "C to 3 W; N to 1 W; C to 1 W; H to 3 W"}}, "at_the_top": {"bonds_to_the_slab_Å": {"C1–W(s)": [2.06, 2.12, 2.21], "N2–W(s)": [2.25], "C3–W(s)": [2.46], "H6–W(s)": [1.83]}, "own_bonds_Å": {"C1–N2": 1.43, "N2–C3": 1.48, "N2–C7": 1.48}, "bader_charge_e": -1.18, "bader_charges_e": {"C1": -0.59, "N2": -1.04, "C3": 0.08, "C7": 0.3}, "work_function_eV": {"clean": 5.02, "with_it": 4.29}, "d_band_centre_of_the_bonded_atoms_when_clean_eV": 0.0, "largest_move_of_a_slab_atom_Å": 0.11, "wavenumbers_cm-1": "1132i 132 146 194 233 293 335 376 429 533 550 598 728 837 987 1068 1101 1124 1161 1236 1375 1400 1431 1435 1734 2928 2940 2995 3012 3044", "structure_Å": "C1 0.00 0.00 1.34; N2 0.10 -1.18 2.14; C3 1.47 -1.66 2.39; H4 2.13 -0.85 2.74; H5 1.42 -2.43 3.17; H6 2.01 -2.77 1.59; C7 -0.83 -1.32 3.29; H8 -1.81 -0.94 2.99; H9 -0.45 -0.73 4.14; H10 -0.90 -2.38 3.57; W(s) -0.51 -1.71 0.04; W(s) -1.45 0.91 0.10; W(s) 1.35 0.88 0.04; W(s) 2.31 -1.77 0.08"}}, "run_times": ["a search for a fragment's poses with the learned potential PET-MAD (74 atoms): 236 s on 16 vCPUs (AMD EPYC).", "a search for a step's saddles with the learned potential PET-MAD (74 atoms): 433 s on 16 vCPUs (AMD EPYC).", "rev-vdW-DF2 search for a saddle and its ends in our DFT code, with the learned potential PET-MAD choosing the steps (74 atoms): 916 s on 16 vCPUs (AMD EPYC).", "rev-vdW-DF2 relaxation of a slab in our DFT code (64 atoms): 78 s on 16 vCPUs (Intel Xeon).", "rev-vdW-DF2 single point on a slab in our DFT code, with a search for lower electronic states, 3 runs (64 to 74 atoms): 122 to 1,047 s each on 16 vCPUs (AMD EPYC, Intel Xeon).", "r²SCAN+rVV10 single point on a slab in our DFT code, with a search for lower electronic states, 2 runs (64 to 74 atoms): 151 to 179 s each on 16 vCPUs (AMD EPYC).", "optB88-vdW single point on a slab in our DFT code, with a search for lower electronic states, 2 runs (64 to 74 atoms): 45 to 204 s each on 16 vCPUs (AMD EPYC, Intel Xeon).", "RPBE single point on a slab in our DFT code, with a search for lower electronic states, 2 runs (64 to 74 atoms): 29 to 195 s each on 16 vCPUs (AMD EPYC, Intel Xeon).", "searches for saddles and their ends with a learned potential, and not DFT (74 atoms): 16 s on one shared H100.", "rev-vdW-DF2 force constants of an adsorbate by finite differences in our DFT code, 2 runs (74 atoms): 1,012 to 1,771 s each on 16 vCPUs (AMD EPYC, Intel Xeon)."]}